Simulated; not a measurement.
{"formula": "Bi4Se3S3", "space_group": "Pmc2_1", "property": "orbital make-up of the electronic states", "method": {"name": "r²SCAN+rVV10, with Löwdin's projections of the states", "program": "our DFT code", "known_error": "In our tests on 61 crystals, our DFT code and VASP agreed within 0.05 eV on a centre and 1 point on a share nine times in ten, but another choice of orbitals often changes a share by 10 to 60% of itself, and typically moves a centre by 0.1 eV, or by 0.3 for an early metal's d and 0.7 for a metal's p."}, "notes": ["Our DFT code projects the states on free atoms' orbitals, made orthogonal by Löwdin's method, and our own script averages over energy, so counts and shares are approximate.", "A shell's centre is the mean energy of the middle 80% of its filled states, over all its element's atoms, and its marks are the means around their 10% and 90% points. Its count includes its share of the bonds, so a formally empty shell has one too.", "Energies are from the valence-band top, and states are counted down to −17 eV. A shell may have gaps between its marks, so its centre is a mean and needn't be a level. Weight in a distant band can pull a mark far out, and the centre too.", "The shares of the highest filled and the lowest empty state are means over any states that are degenerate with them. Those within 0.3 eV can differ, since a flatter band nearby can outweigh that state.", "The rest of the states lies in shells that aren't named, such as most elements' outer s, or in no orbital, as between the atoms.", "These states are calculated without spin–orbit coupling, which would split Bi 6p and Se 4p.", "The remaining notes are on the crystal's structure and ground state.", "Without spin–orbit coupling, the gap in r²SCAN+rVV10 of a compound of Pb, Bi or Po can be far wider than the real one, as it is in PbTe and Bi₂Te₃.", "With spin–orbit coupling a gap in r²SCAN+rVV10 is usually too narrow, so it needn't be nearer the real one than the gap without."], "values": {"filled_shells": {"Bi 6s": {"electrons_per_atom": 1.9, "centre_eV": -10.05, "lower_mark_eV": -13.5, "upper_mark_eV": -3.7}, "Bi 6p": {"electrons_per_atom": 2.3, "centre_eV": null, "lower_mark_eV": null, "upper_mark_eV": -1.5}, "Se 4p": {"electrons_per_atom": 4.5, "centre_eV": -1.99, "lower_mark_eV": -5.0, "upper_mark_eV": -0.5}, "S 3p": {"electrons_per_atom": 4.7, "centre_eV": -2.16, "lower_mark_eV": -4.9, "upper_mark_eV": -0.5}}, "shares_within_0.3_eV_of_the_valence_band_top_percent": {"Se 4p": 45, "S 3p": 40, "Bi 6s": 8, "Bi 6p": 4, "the rest": 2}, "shares_within_0.3_eV_of_the_conduction_band_bottom_percent": {"Bi 6p": 65, "S 3p": 9, "Se 4p": 8, "Bi 6s": 1, "the rest": 16}, "shares_of_the_highest_filled_state_percent": {"Se 4p": 47, "S 3p": 40, "Bi 6s": 8, "Bi 6p": 3, "the rest": 2}, "shares_of_the_lowest_empty_state_percent": {"Bi 6p": 65, "S 3p": 8, "Se 4p": 8, "Bi 6s": 1, "the rest": 19}}, "structure": {"cell": {"a": 4.062, "b": 11.312, "c": 11.572}, "sites": [["Bi", "2a", 0, 0.0877, 0], ["Bi", "2a", 0, 0.2911, 0.3265], ["Bi", "2b", 0.5, 0.2114, 0.6505], ["Bi", "2b", 0.5, 0.4215, 0.9702], ["Se", "2a", 0, 0.0469, 0.7099], ["Se", "2a", 0, 0.3846, 0.5433], ["Se", "2b", 0.5, 0.1177, 0.4337], ["S", "2a", 0, 0.3075, 0.8651], ["S", "2b", 0.5, 0.1991, 0.1063], ["S", "2b", 0.5, 0.4456, 0.2738]], "relaxed_in": "r²SCAN+rVV10", "starting_structure": "a calculated one from the Materials Project"}, "ground_state": {"method": "r²SCAN+rVV10", "program": "our DFT code", "energy_above_hull_meV_per_atom": 11, "magnetic_order": "none"}, "notes_on_the_results": {"notes": ["Part of Bi 6p lies far down, among the s bands, which pull its lower mark down to −11.3 eV, and can pull its centre too, which comes out at −3.84 eV, so neither is given as a value."]}, "run_times": {"this_property": ["Our DFT code, r²SCAN+rVV10 single point with density of states (20 atoms, 54 k-points, 350-point k-mesh for the density of states): 79 s on 16 vCPUs (AMD EPYC)."]}}